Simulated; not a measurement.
{"formula": "Sr2Pt3Si5", "space_group": "Ibam", "property": "orbital make-up of the electronic states", "method": {"name": "r²SCAN, with Löwdin's projections of the states", "program": "our DFT code", "known_error": "In our tests on 61 crystals, our DFT code and VASP agreed within 0.05 eV on a centre and 1 point on a share nine times in ten, but another choice of orbitals often changes a share by 10 to 60% of itself, and typically moves a centre by 0.1 eV, or by 0.3 for an early metal's d and 0.7 for a metal's p."}, "notes": ["Our DFT code projects the states on free atoms' orbitals, made orthogonal by Löwdin's method, and our own script averages over energy, so counts and shares are approximate.", "A shell's centre is the mean energy of the middle 80% of its filled states, over all its element's atoms, and its marks are the means around their 10% and 90% points. Its count includes its share of the bonds, so a formally empty shell has one too.", "Energies are from the Fermi level, and states are counted down to −12 eV, or −17 for Si 3p. A shell may have gaps between its marks, so its centre is a mean and needn't be a level. Weight in a distant band can pull a mark far out, and the centre too.", "Densities of states are of both spins, and are converged to about 5%, except beside narrow peaks and in dips. Those at the Fermi level are averaged over about 0.1 eV, so beside a steep edge they take in its tail.", "The rest of the states lies in shells that aren't named, such as most elements' outer s, or in no orbital, as between the atoms. Most metals' empty p shells aren't projected on, so their neighbours' counts and shares take in part of that weight.", "The empty d shell of Sr is projected on for the shares, and not for the counts.", "The d shell of Sr is wide enough to take in part of the neighbours' states, so its weight at the Fermi level can be too high.", "These states are calculated without spin–orbit coupling, which would split Pt 5d."], "structure": {"cell": {"a": 10.113, "b": 11.859, "c": 6.046}, "sites": [["Sr", "8j", 0.236, 0.3716, 0], ["Pt", "4a", 0, 0, 0.25], ["Pt", "8j", 0.1131, 0.6343, 0], ["Si", "4b", 0.5, 0, 0.25], ["Si", "8g", 0, 0.2334, 0.25], ["Si", "8j", 0.1444, 0.1134, 0]], "relaxed_in": "r²SCAN", "starting_structure": "a calculated one from the Alexandria database"}, "values": {"filled_shells": {"Pt 5d": {"electrons_per_atom": 9.0, "centre_eV": -4.27, "lower_mark_eV": -6.2, "upper_mark_eV": -2.1}, "Si 3p": {"electrons_per_atom": 3.0, "centre_eV": -3.81, "lower_mark_eV": -7.8, "upper_mark_eV": -0.7}}, "states_at_the_fermi_level_per_eV_per_atom": 0.28, "mean_states_per_eV_per_atom_in_ranges_from_the_fermi_level": {"−1.5 to 0 eV": 0.43, "−0.3 to 0 eV": 0.36, "0 to 0.3 eV": 0.27, "0 to 1.5 eV": 0.26}, "shares_at_the_fermi_level_percent": {"Si 3p": 47, "Sr 4d": 19, "Pt 5d": 19, "the rest": 16}, "states_at_the_fermi_level_per_eV_per_atom_of_its_element": {"Sr 4d": 0.26, "Pt 5d": 0.17, "Si 3p": 0.27}}, "ground_state": {"method": "r²SCAN", "program": "our DFT code", "energy_above_hull_meV_per_atom": 0, "magnetic_order": "none"}, "notes_on_the_results": {"notes": ["Within 1.5 eV of the Fermi level the density of states, per eV and atom and averaged over about 0.1 eV, is highest (0.47) at −0.45 eV. Within 1.5 eV of the Fermi level it is lowest (0.20) at +1.30 eV."]}, "run_times": {"this_property": ["Our DFT code, r²SCAN single point with density of states, 2 runs (20 atoms, 7×7×7 k-mesh, 13×13×13 k-mesh for the density of states): 1.7 to 1.9 min each on 16 vCPUs (AMD EPYC).", "Of these, the runs added for the analysis of the shells (methods run: r²SCAN) used 30 vCPU-minutes.", "Of these, the runs added for the analysis of the Fermi level (methods run: r²SCAN) used 27 vCPU-minutes.", "A calculation may also rest on runs that weren't added for it."]}}